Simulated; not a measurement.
{"formula": "BaZrO3", "space_group": "Pm-3m", "property": "electric field gradients and quadrupole couplings", "method": {"name": "r²SCAN", "program": "dft", "known_error": "In our tests on 74 crystals, 83 quadrupole couplings of various elements lay typically 10% from the measured ones, and within 25% four times in five, though small ones can be far off."}, "notes": ["The gradients are for atoms at rest. Vzz is the tensor's principal value of largest size. A coupling is the size of eQVzz/h, for the isotope's tabulated quadrupole moment Q (Stone, IAEA, INDC(NDS)-0833, 2021).", "The remaining notes are on the crystal's structure and ground state.", "The gap in r²SCAN is typically 20 to 30% too narrow, by our tests."], "structure": {"cell": {"a": 4.205}, "sites": [["Ba", "1a", 0, 0, 0], ["Zr", "1b", 0.5, 0.5, 0.5], ["O", "3c", 0, 0.5, 0.5]], "relaxed_in": "r²SCAN", "starting_structure": "a measured one from the Crystallography Open Database"}, "values": {"sites": {"Ba": {"Vzz_1e21_V_per_m2": 0.0}, "Zr": {"Vzz_1e21_V_per_m2": 0.0}, "O": {"Vzz_1e21_V_per_m2": -1.07, "asymmetry": 0.0, "Vzz_axis": "along ⟨100⟩ (towards a neighbouring Zr)", "isotope": "17O", "quadrupole_coupling_size_MHz": 0.665, "highest_NQR_line_MHz": 0.2}}}, "ground_state": {"method": "r²SCAN", "program": "dft", "energy_above_hull_meV_per_atom": 0, "magnetic_order": "none"}, "notes_on_the_results": {"notes": ["By Löwdin's projections, O's p orbital along the axis of Vzz holds 1.66 electrons, and the two across it 1.67 each on average. These counts move charge from anions to cations, so they compare only between sites with like neighbours, and to about 0.03 electron. So small an imbalance says little about the gradient."]}, "run_times": {"this_property": ["r²SCAN single point with electric field gradients (5 atoms, 500 k-points): 2 s on 4 vCPUs (AMD EPYC).", "r²SCAN single point (5 atoms, 500 k-points): 2 s on 4 vCPUs (AMD EPYC).", "Together these used 16 vCPU-seconds."]}}